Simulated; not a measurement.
{"series": "Trapped holes in amorphous In–Ga oxides", "what_changes": "Ga's share of the cations, and the rate of cooling where the members' names differ in it", "about": "These values are gathered from the members' own records, and the series may have further members that aren't given here. A pair of members is compared in the methods that have both. The methods disagree on it if two put it in opposite orders, each by more than any stated margin, and it's otherwise too close to tell if one is within that margin. Signs are counted likewise. A percentage is null where the mean size is within the margin. Agreement between methods doesn't show that they're right.", "quantities": [{"quantity": "the mean over sites of the level (+2/0) from the conduction edge, in eV", "methods_and_checks": ["Plane-wave PAW DFT in our DFT code, in periodic amorphous cells of about 72 metal atoms that a learned potential quenched and r²SCAN relaxed. r²SCAN found the structures, and the hybrids are single points there. DD-PBE0 has 1/ε∞ of exact exchange, and HISS is a double range-separated hybrid. Each site is an O that was chosen for having the largest share of its cell's highest filled level in r²SCAN. \"HSE06, relaxed\" is no single point, but has each structure converged again in HSE06. At each charge DFT relaxed starting structures about the site. Where a first round of those gave a form of the wanted sort, with an even number of electrons, a learned potential proposed more. The lowest form of that sort was taken, which needn't be the lowest in the cell. Where hops were searched, it then settled, step by step, into any lower minimum that it reaches with its charge kept, either over less than 0.2 eV or, if that minimum is no hop away, by a way no higher than its lowest hop. The film wasn't annealed about it. No atom comes or goes, and charge 0 is the perfect film. At +2 two O are bonded, as a peroxide. The first starts lay within about 3.5 Å of the chosen O, and were followed wherever they relaxed to. At +1 one hole is trapped, within 4.2 Å of the chosen O, and may lie on other atoms. A single hole counts as trapped if two atoms have at least 0.45 of its spin in r²SCAN, by Hirshfeld's moments. r²SCAN tends to spread a hole, and to distort the film too little about it. It may find none where a hybrid would, and the hybrids' single points may bind one too weakly. That, or a missed form, would make the correlation energy U too low. So a hole was also relaxed in HSE06 directly, with the metals pushed back from one O near the defect, and the spin set there. It began from r²SCAN's lowest minimum, or from the form with no hole, and r²SCAN's starts may include its result. In \"HSE06, relaxed\", levels and comparisons between sites take the lower of the two forms, unless that hole went over 4.2 Å away. Where it's over 0.1 eV the lower, those comparisons leave out the other methods' values that involve this charge, as a film's means always do. They leave out those values in every method where HSE06's hole didn't stay at the defect, and r²SCAN's lies over 0.2 eV above one that spread or went elsewhere. A formation energy has the Fermi level at the same method's conduction edge and has Kumagai and Oba's correction for a charge's images. A level (q/q′) is the Fermi level at which those charges' lowest forms tie. Unless they say otherwise, levels are counted from the same method's conduction edge in the perfect cell, with its atoms at rest, so a positive one is in the band. The valence edge is that cell's highest filled level, and a level under it means that the holes would rather be in the band. Two charges' forms may lie at different places, and what is calculated from both then includes the energy of that move. A site that has no such form, as one that traps nothing, has no value. Two sites that lead to one form count once. The methods share their sites, so they can agree on a difference that is only the sites' scatter. At 30 sites of ten such defects in three compositions, r²SCAN's search was repeated with up to twice the starts and other random shakes. Of their 55 forms, 51 kept their energy within 0.05 eV. The other four differed by 0.3 to 0.5 eV (20 to 35% of r²SCAN's mean gap), two each way, so a search can miss a lower form. In cells four times as large, relaxed again in r²SCAN at the lower cutoff and with no new search, 55 formation energies moved by 0.13 eV, and 39 levels by 0.12 (root mean squares; both about 9% of that gap). Those of charged added O, of two holes and of two trapped electrons moved by up to 0.5. One lone hole spread further there. At the same structures, 16 r²SCAN levels differed in VASP by 0.04 eV, and 47 formation energies by 0.08 (root mean squares; 3 and 6% of that gap). From each method's conduction edge, 27 two-electron levels of added O, and of N, F or Cl in an O's place, lay on average 0.60 eV higher in r²SCAN than in the RPA with G₀W₀'s edge, and 0.42 higher in HSE06 (20 and 14% of G₀W₀'s gap). DD-PBE0's and HISS's differed from the RPA's by 2 and 4% of it (root mean squares). No energy or level of this defect in an amorphous film was compared with a measurement, so those and their trends with composition are unchecked. We found no sound measured energy of a peroxide of In, Ga or Zn. In crystals, the enthalpies of making Li₂O₂, SrO₂ and BaO₂ from their metals' oxides and O₂ were compared with measured ones, at 298 K and with r²SCAN's harmonic modes. HSE06's were too high by 0.29 eV for each added O (a root mean square; 49% of their size), which misses our bar of 0.2 eV, DD-PBE0's by 49%, HISS's by 41% and r²SCAN's by 27%. HSE06's changes between metals were off by 17% of the measured changes, within our bar of 50%. In crystalline β-Ga₂O₃ a spin resonance is put down to a hole that traps itself on one O, though that is disputed. r²SCAN's search found none there, which is a miss. HSE06's direct relaxation was added after that, and so doesn't count, but traps one, with its level 0.14 eV (3% of the gap) over the valence edge. HSE06's gap of amorphous InGaZnO₄ is 21% under measured ones, and DD-PBE0's and HISS's are 8 to 9% over."], "members": [{"member": "In:Ga:Zn = 1:0:0, cooled at 30 K/ps", "note": "Over 6 of 7 sites, with a standard error of about 0.03.", "r²SCAN": -0.88, "HSE06": -1.02, "DD-PBE0": -1.3, "HISS": -1.53, "HSE06, relaxed": -1.04}, {"member": "In:Ga:Zn = 3:1:0, cooled at 10 K/ps", "note": "Over 8 of 8 sites, with a standard error of about 0.04.", "r²SCAN": -1.07, "HSE06": -1.16, "DD-PBE0": -1.49, "HISS": -1.59, "HSE06, relaxed": -1.19}, {"member": "In:Ga:Zn = 2:1:0, cooled at 10 K/ps", "note": "Over 7 of 8 sites, with a standard error of about 0.05.", "r²SCAN": -1.17, "HSE06": -1.28, "DD-PBE0": -1.63, "HISS": -1.73, "HSE06, relaxed": -1.31}, {"member": "In:Ga:Zn = 1:1:0, cooled at 10 K/ps", "note": "Over 8 of 8 sites, with a standard error of about 0.09.", "r²SCAN": -1.42, "HSE06": -1.6, "DD-PBE0": -2.01, "HISS": -2.08, "HSE06, relaxed": -1.63}, {"member": "In:Ga:Zn = 1:2:0, cooled at 10 K/ps", "note": "Over 8 of 8 sites, with a standard error of about 0.07.", "r²SCAN": -1.58, "HSE06": -1.77, "DD-PBE0": -2.22, "HISS": -2.23, "HSE06, relaxed": -1.79}, {"member": "In:Ga:Zn = 1:5:0, cooled at 10 K/ps", "note": "Over 8 of 8 sites, with a standard error of about 0.06.", "r²SCAN": -1.89, "HSE06": -2.11, "DD-PBE0": -2.63, "HISS": -2.6, "HSE06, relaxed": -2.14}, {"member": "In:Ga:Zn = 0:1:0, cooled at 10 K/ps", "note": "Over 8 of 8 sites, with a standard error of about 0.08.", "r²SCAN": -2.19, "HSE06": -2.42, "DD-PBE0": -2.97, "HISS": -2.89, "HSE06, relaxed": -2.44}], "agreement": {"margin": 0.13, "all methods": {"on_each_member's_sign": {"agree": 7, "disagree": 0}, "on_each_pair's_order": {"agree": 19, "disagree": 0, "too_close_to_tell": 2}}, "HSE06 against r²SCAN": {"on_each_member's_sign": {"agree": 7, "disagree": 0}, "on_each_pair's_order": {"agree": 20, "disagree": 0, "too_close_to_tell": 1}, "mean_difference": -0.166, "mean_absolute_difference_as_percent_of_the_mean_size": 11.4, "mean_absolute_difference_in_changes_between_members_as_percent_of_their_mean_size": 11.5}, "DD-PBE0 against r²SCAN": {"on_each_member's_sign": {"agree": 7, "disagree": 0}, "on_each_pair's_order": {"agree": 20, "disagree": 0, "too_close_to_tell": 1}, "mean_difference": -0.579, "mean_absolute_difference_as_percent_of_the_mean_size": 39.7, "mean_absolute_difference_in_changes_between_members_as_percent_of_their_mean_size": 31.8}, "HISS against r²SCAN": {"on_each_member's_sign": {"agree": 7, "disagree": 0}, "on_each_pair's_order": {"agree": 19, "disagree": 0, "too_close_to_tell": 2}, "mean_difference": -0.636, "mean_absolute_difference_as_percent_of_the_mean_size": 43.6, "mean_absolute_difference_in_changes_between_members_as_percent_of_their_mean_size": 14.4}, "HSE06, relaxed against r²SCAN": {"on_each_member's_sign": {"agree": 7, "disagree": 0}, "on_each_pair's_order": {"agree": 20, "disagree": 0, "too_close_to_tell": 1}, "mean_difference": -0.191, "mean_absolute_difference_as_percent_of_the_mean_size": 13.1, "mean_absolute_difference_in_changes_between_members_as_percent_of_their_mean_size": 11.0}}}, {"quantity": "the mean over sites of the level (+2/+1) from the conduction edge, in eV", "methods_and_checks": ["Plane-wave PAW DFT in our DFT code, in periodic amorphous cells of about 72 metal atoms that a learned potential quenched and r²SCAN relaxed. r²SCAN found the structures, and the hybrids are single points there. DD-PBE0 has 1/ε∞ of exact exchange, and HISS is a double range-separated hybrid. Each site is an O that was chosen for having the largest share of its cell's highest filled level in r²SCAN. \"HSE06, relaxed\" is no single point, but has each structure converged again in HSE06. At each charge DFT relaxed starting structures about the site. Where a first round of those gave a form of the wanted sort, with an even number of electrons, a learned potential proposed more. The lowest form of that sort was taken, which needn't be the lowest in the cell. Where hops were searched, it then settled, step by step, into any lower minimum that it reaches with its charge kept, either over less than 0.2 eV or, if that minimum is no hop away, by a way no higher than its lowest hop. The film wasn't annealed about it. No atom comes or goes, and charge 0 is the perfect film. At +2 two O are bonded, as a peroxide. The first starts lay within about 3.5 Å of the chosen O, and were followed wherever they relaxed to. At +1 one hole is trapped, within 4.2 Å of the chosen O, and may lie on other atoms. A single hole counts as trapped if two atoms have at least 0.45 of its spin in r²SCAN, by Hirshfeld's moments. r²SCAN tends to spread a hole, and to distort the film too little about it. It may find none where a hybrid would, and the hybrids' single points may bind one too weakly. That, or a missed form, would make the correlation energy U too low. So a hole was also relaxed in HSE06 directly, with the metals pushed back from one O near the defect, and the spin set there. It began from r²SCAN's lowest minimum, or from the form with no hole, and r²SCAN's starts may include its result. In \"HSE06, relaxed\", levels and comparisons between sites take the lower of the two forms, unless that hole went over 4.2 Å away. Where it's over 0.1 eV the lower, those comparisons leave out the other methods' values that involve this charge, as a film's means always do. They leave out those values in every method where HSE06's hole didn't stay at the defect, and r²SCAN's lies over 0.2 eV above one that spread or went elsewhere. A formation energy has the Fermi level at the same method's conduction edge and has Kumagai and Oba's correction for a charge's images. A level (q/q′) is the Fermi level at which those charges' lowest forms tie. Unless they say otherwise, levels are counted from the same method's conduction edge in the perfect cell, with its atoms at rest, so a positive one is in the band. The valence edge is that cell's highest filled level, and a level under it means that the holes would rather be in the band. Two charges' forms may lie at different places, and what is calculated from both then includes the energy of that move. A site that has no such form, as one that traps nothing, has no value. Two sites that lead to one form count once. The methods share their sites, so they can agree on a difference that is only the sites' scatter. At 30 sites of ten such defects in three compositions, r²SCAN's search was repeated with up to twice the starts and other random shakes. Of their 55 forms, 51 kept their energy within 0.05 eV. The other four differed by 0.3 to 0.5 eV (20 to 35% of r²SCAN's mean gap), two each way, so a search can miss a lower form. In cells four times as large, relaxed again in r²SCAN at the lower cutoff and with no new search, 55 formation energies moved by 0.13 eV, and 39 levels by 0.12 (root mean squares; both about 9% of that gap). Those of charged added O, of two holes and of two trapped electrons moved by up to 0.5. One lone hole spread further there. At the same structures, 16 r²SCAN levels differed in VASP by 0.04 eV, and 47 formation energies by 0.08 (root mean squares; 3 and 6% of that gap). From each method's conduction edge, 27 two-electron levels of added O, and of N, F or Cl in an O's place, lay on average 0.60 eV higher in r²SCAN than in the RPA with G₀W₀'s edge, and 0.42 higher in HSE06 (20 and 14% of G₀W₀'s gap). DD-PBE0's and HISS's differed from the RPA's by 2 and 4% of it (root mean squares). No energy or level of this defect in an amorphous film was compared with a measurement, so those and their trends with composition are unchecked. We found no sound measured energy of a peroxide of In, Ga or Zn. In crystals, the enthalpies of making Li₂O₂, SrO₂ and BaO₂ from their metals' oxides and O₂ were compared with measured ones, at 298 K and with r²SCAN's harmonic modes. HSE06's were too high by 0.29 eV for each added O (a root mean square; 49% of their size), which misses our bar of 0.2 eV, DD-PBE0's by 49%, HISS's by 41% and r²SCAN's by 27%. HSE06's changes between metals were off by 17% of the measured changes, within our bar of 50%. In crystalline β-Ga₂O₃ a spin resonance is put down to a hole that traps itself on one O, though that is disputed. r²SCAN's search found none there, which is a miss. HSE06's direct relaxation was added after that, and so doesn't count, but traps one, with its level 0.14 eV (3% of the gap) over the valence edge. HSE06's gap of amorphous InGaZnO₄ is 21% under measured ones, and DD-PBE0's and HISS's are 8 to 9% over."], "members": [{"member": "In:Ga:Zn = 1:0:0, cooled at 30 K/ps", "note": "Over 6 of 7 sites, with a standard error of about 0.07.", "HSE06, relaxed": -0.79}, {"member": "In:Ga:Zn = 3:1:0, cooled at 10 K/ps", "note": "Over 8 of 8 sites, with a standard error of about 0.10.", "HSE06, relaxed": -0.75}, {"member": "In:Ga:Zn = 2:1:0, cooled at 10 K/ps", "note": "Over 7 of 8 sites, with a standard error of about 0.06.", "HSE06, relaxed": -0.93}, {"member": "In:Ga:Zn = 1:1:0, cooled at 10 K/ps", "note": "Over 8 of 8 sites, with a standard error of about 0.14.", "HSE06, relaxed": -1.37}, {"member": "In:Ga:Zn = 1:2:0, cooled at 10 K/ps", "note": "Over 8 of 8 sites, with a standard error of about 0.07.", "HSE06, relaxed": -1.39}, {"member": "In:Ga:Zn = 1:5:0, cooled at 10 K/ps", "note": "Over 8 of 8 sites, with a standard error of about 0.09.", "HSE06, relaxed": -1.91}, {"member": "In:Ga:Zn = 0:1:0, cooled at 10 K/ps", "note": "Over 8 of 8 sites, with a standard error of about 0.12.", "HSE06, relaxed": -2.1}]}, {"quantity": "the mean over sites of the level (+1/0) from the conduction edge, in eV", "methods_and_checks": ["Plane-wave PAW DFT in our DFT code, in periodic amorphous cells of about 72 metal atoms that a learned potential quenched and r²SCAN relaxed. r²SCAN found the structures, and the hybrids are single points there. DD-PBE0 has 1/ε∞ of exact exchange, and HISS is a double range-separated hybrid. Each site is an O that was chosen for having the largest share of its cell's highest filled level in r²SCAN. \"HSE06, relaxed\" is no single point, but has each structure converged again in HSE06. At each charge DFT relaxed starting structures about the site. Where a first round of those gave a form of the wanted sort, with an even number of electrons, a learned potential proposed more. The lowest form of that sort was taken, which needn't be the lowest in the cell. Where hops were searched, it then settled, step by step, into any lower minimum that it reaches with its charge kept, either over less than 0.2 eV or, if that minimum is no hop away, by a way no higher than its lowest hop. The film wasn't annealed about it. No atom comes or goes, and charge 0 is the perfect film. At +2 two O are bonded, as a peroxide. The first starts lay within about 3.5 Å of the chosen O, and were followed wherever they relaxed to. At +1 one hole is trapped, within 4.2 Å of the chosen O, and may lie on other atoms. A single hole counts as trapped if two atoms have at least 0.45 of its spin in r²SCAN, by Hirshfeld's moments. r²SCAN tends to spread a hole, and to distort the film too little about it. It may find none where a hybrid would, and the hybrids' single points may bind one too weakly. That, or a missed form, would make the correlation energy U too low. So a hole was also relaxed in HSE06 directly, with the metals pushed back from one O near the defect, and the spin set there. It began from r²SCAN's lowest minimum, or from the form with no hole, and r²SCAN's starts may include its result. In \"HSE06, relaxed\", levels and comparisons between sites take the lower of the two forms, unless that hole went over 4.2 Å away. Where it's over 0.1 eV the lower, those comparisons leave out the other methods' values that involve this charge, as a film's means always do. They leave out those values in every method where HSE06's hole didn't stay at the defect, and r²SCAN's lies over 0.2 eV above one that spread or went elsewhere. A formation energy has the Fermi level at the same method's conduction edge and has Kumagai and Oba's correction for a charge's images. A level (q/q′) is the Fermi level at which those charges' lowest forms tie. Unless they say otherwise, levels are counted from the same method's conduction edge in the perfect cell, with its atoms at rest, so a positive one is in the band. The valence edge is that cell's highest filled level, and a level under it means that the holes would rather be in the band. Two charges' forms may lie at different places, and what is calculated from both then includes the energy of that move. A site that has no such form, as one that traps nothing, has no value. Two sites that lead to one form count once. The methods share their sites, so they can agree on a difference that is only the sites' scatter. At 30 sites of ten such defects in three compositions, r²SCAN's search was repeated with up to twice the starts and other random shakes. Of their 55 forms, 51 kept their energy within 0.05 eV. The other four differed by 0.3 to 0.5 eV (20 to 35% of r²SCAN's mean gap), two each way, so a search can miss a lower form. In cells four times as large, relaxed again in r²SCAN at the lower cutoff and with no new search, 55 formation energies moved by 0.13 eV, and 39 levels by 0.12 (root mean squares; both about 9% of that gap). Those of charged added O, of two holes and of two trapped electrons moved by up to 0.5. One lone hole spread further there. At the same structures, 16 r²SCAN levels differed in VASP by 0.04 eV, and 47 formation energies by 0.08 (root mean squares; 3 and 6% of that gap). From each method's conduction edge, 27 two-electron levels of added O, and of N, F or Cl in an O's place, lay on average 0.60 eV higher in r²SCAN than in the RPA with G₀W₀'s edge, and 0.42 higher in HSE06 (20 and 14% of G₀W₀'s gap). DD-PBE0's and HISS's differed from the RPA's by 2 and 4% of it (root mean squares). No energy or level of this defect in an amorphous film was compared with a measurement, so those and their trends with composition are unchecked. We found no sound measured energy of a peroxide of In, Ga or Zn. In crystals, the enthalpies of making Li₂O₂, SrO₂ and BaO₂ from their metals' oxides and O₂ were compared with measured ones, at 298 K and with r²SCAN's harmonic modes. HSE06's were too high by 0.29 eV for each added O (a root mean square; 49% of their size), which misses our bar of 0.2 eV, DD-PBE0's by 49%, HISS's by 41% and r²SCAN's by 27%. HSE06's changes between metals were off by 17% of the measured changes, within our bar of 50%. In crystalline β-Ga₂O₃ a spin resonance is put down to a hole that traps itself on one O, though that is disputed. r²SCAN's search found none there, which is a miss. HSE06's direct relaxation was added after that, and so doesn't count, but traps one, with its level 0.14 eV (3% of the gap) over the valence edge. HSE06's gap of amorphous InGaZnO₄ is 21% under measured ones, and DD-PBE0's and HISS's are 8 to 9% over."], "members": [{"member": "In:Ga:Zn = 1:0:0, cooled at 30 K/ps", "note": "Over 7 of 7 sites, with a standard error of about 0.05.", "HSE06, relaxed": -1.29}, {"member": "In:Ga:Zn = 3:1:0, cooled at 10 K/ps", "note": "Over 8 of 8 sites, with a standard error of about 0.06.", "HSE06, relaxed": -1.64}, {"member": "In:Ga:Zn = 2:1:0, cooled at 10 K/ps", "note": "Over 8 of 8 sites, with a standard error of about 0.05.", "HSE06, relaxed": -1.69}, {"member": "In:Ga:Zn = 1:1:0, cooled at 10 K/ps", "note": "Over 8 of 8 sites, with a standard error of about 0.07.", "HSE06, relaxed": -1.89}, {"member": "In:Ga:Zn = 1:2:0, cooled at 10 K/ps", "note": "Over 8 of 8 sites, with a standard error of about 0.08.", "HSE06, relaxed": -2.19}, {"member": "In:Ga:Zn = 1:5:0, cooled at 10 K/ps", "note": "Over 8 of 8 sites, with a standard error of about 0.04.", "HSE06, relaxed": -2.36}, {"member": "In:Ga:Zn = 0:1:0, cooled at 10 K/ps", "note": "Over 8 of 8 sites, with a standard error of about 0.08.", "HSE06, relaxed": -2.79}]}, {"quantity": "the mean over sites of the level (+2/0) over the valence edge, in eV", "methods_and_checks": ["Plane-wave PAW DFT in our DFT code, in periodic amorphous cells of about 72 metal atoms that a learned potential quenched and r²SCAN relaxed. r²SCAN found the structures, and the hybrids are single points there. DD-PBE0 has 1/ε∞ of exact exchange, and HISS is a double range-separated hybrid. Each site is an O that was chosen for having the largest share of its cell's highest filled level in r²SCAN. \"HSE06, relaxed\" is no single point, but has each structure converged again in HSE06. At each charge DFT relaxed starting structures about the site. Where a first round of those gave a form of the wanted sort, with an even number of electrons, a learned potential proposed more. The lowest form of that sort was taken, which needn't be the lowest in the cell. Where hops were searched, it then settled, step by step, into any lower minimum that it reaches with its charge kept, either over less than 0.2 eV or, if that minimum is no hop away, by a way no higher than its lowest hop. The film wasn't annealed about it. No atom comes or goes, and charge 0 is the perfect film. At +2 two O are bonded, as a peroxide. The first starts lay within about 3.5 Å of the chosen O, and were followed wherever they relaxed to. At +1 one hole is trapped, within 4.2 Å of the chosen O, and may lie on other atoms. A single hole counts as trapped if two atoms have at least 0.45 of its spin in r²SCAN, by Hirshfeld's moments. r²SCAN tends to spread a hole, and to distort the film too little about it. It may find none where a hybrid would, and the hybrids' single points may bind one too weakly. That, or a missed form, would make the correlation energy U too low. So a hole was also relaxed in HSE06 directly, with the metals pushed back from one O near the defect, and the spin set there. It began from r²SCAN's lowest minimum, or from the form with no hole, and r²SCAN's starts may include its result. In \"HSE06, relaxed\", levels and comparisons between sites take the lower of the two forms, unless that hole went over 4.2 Å away. Where it's over 0.1 eV the lower, those comparisons leave out the other methods' values that involve this charge, as a film's means always do. They leave out those values in every method where HSE06's hole didn't stay at the defect, and r²SCAN's lies over 0.2 eV above one that spread or went elsewhere. A formation energy has the Fermi level at the same method's conduction edge and has Kumagai and Oba's correction for a charge's images. A level (q/q′) is the Fermi level at which those charges' lowest forms tie. Unless they say otherwise, levels are counted from the same method's conduction edge in the perfect cell, with its atoms at rest, so a positive one is in the band. The valence edge is that cell's highest filled level, and a level under it means that the holes would rather be in the band. Two charges' forms may lie at different places, and what is calculated from both then includes the energy of that move. A site that has no such form, as one that traps nothing, has no value. Two sites that lead to one form count once. The methods share their sites, so they can agree on a difference that is only the sites' scatter. At 30 sites of ten such defects in three compositions, r²SCAN's search was repeated with up to twice the starts and other random shakes. Of their 55 forms, 51 kept their energy within 0.05 eV. The other four differed by 0.3 to 0.5 eV (20 to 35% of r²SCAN's mean gap), two each way, so a search can miss a lower form. In cells four times as large, relaxed again in r²SCAN at the lower cutoff and with no new search, 55 formation energies moved by 0.13 eV, and 39 levels by 0.12 (root mean squares; both about 9% of that gap). Those of charged added O, of two holes and of two trapped electrons moved by up to 0.5. One lone hole spread further there. At the same structures, 16 r²SCAN levels differed in VASP by 0.04 eV, and 47 formation energies by 0.08 (root mean squares; 3 and 6% of that gap). From each method's conduction edge, 27 two-electron levels of added O, and of N, F or Cl in an O's place, lay on average 0.60 eV higher in r²SCAN than in the RPA with G₀W₀'s edge, and 0.42 higher in HSE06 (20 and 14% of G₀W₀'s gap). DD-PBE0's and HISS's differed from the RPA's by 2 and 4% of it (root mean squares). No energy or level of this defect in an amorphous film was compared with a measurement, so those and their trends with composition are unchecked. We found no sound measured energy of a peroxide of In, Ga or Zn. In crystals, the enthalpies of making Li₂O₂, SrO₂ and BaO₂ from their metals' oxides and O₂ were compared with measured ones, at 298 K and with r²SCAN's harmonic modes. HSE06's were too high by 0.29 eV for each added O (a root mean square; 49% of their size), which misses our bar of 0.2 eV, DD-PBE0's by 49%, HISS's by 41% and r²SCAN's by 27%. HSE06's changes between metals were off by 17% of the measured changes, within our bar of 50%. In crystalline β-Ga₂O₃ a spin resonance is put down to a hole that traps itself on one O, though that is disputed. r²SCAN's search found none there, which is a miss. HSE06's direct relaxation was added after that, and so doesn't count, but traps one, with its level 0.14 eV (3% of the gap) over the valence edge. HSE06's gap of amorphous InGaZnO₄ is 21% under measured ones, and DD-PBE0's and HISS's are 8 to 9% over."], "members": [{"member": "In:Ga:Zn = 1:0:0, cooled at 30 K/ps", "note": "Over 6 of 7 sites, with a standard error of about 0.04.", "r²SCAN": 0.15, "HSE06": 0.97, "DD-PBE0": 1.31, "HISS": 1.4, "HSE06, relaxed": 1.04}, {"member": "In:Ga:Zn = 3:1:0, cooled at 10 K/ps", "note": "Over 8 of 8 sites, with a standard error of about 0.04.", "r²SCAN": 0.23, "HSE06": 1.11, "DD-PBE0": 1.52, "HISS": 1.62, "HSE06, relaxed": 1.13}, {"member": "In:Ga:Zn = 2:1:0, cooled at 10 K/ps", "note": "Over 7 of 8 sites, with a standard error of about 0.02.", "r²SCAN": 0.29, "HSE06": 1.16, "DD-PBE0": 1.6, "HISS": 1.68, "HSE06, relaxed": 1.2}, {"member": "In:Ga:Zn = 1:1:0, cooled at 10 K/ps", "note": "Over 8 of 8 sites, with a standard error of about 0.07.", "r²SCAN": 0.2, "HSE06": 1.06, "DD-PBE0": 1.58, "HISS": 1.54, "HSE06, relaxed": 1.08}, {"member": "In:Ga:Zn = 1:2:0, cooled at 10 K/ps", "note": "Over 8 of 8 sites, with a standard error of about 0.05.", "r²SCAN": 0.26, "HSE06": 1.15, "DD-PBE0": 1.73, "HISS": 1.67, "HSE06, relaxed": 1.18}, {"member": "In:Ga:Zn = 1:5:0, cooled at 10 K/ps", "note": "Over 8 of 8 sites, with a standard error of about 0.04.", "r²SCAN": 0.1, "HSE06": 0.99, "DD-PBE0": 1.66, "HISS": 1.51, "HSE06, relaxed": 1.01}, {"member": "In:Ga:Zn = 0:1:0, cooled at 10 K/ps", "note": "Over 8 of 8 sites, with a standard error of about 0.05.", "r²SCAN": 0.19, "HSE06": 1.11, "DD-PBE0": 1.86, "HISS": 1.7, "HSE06, relaxed": 1.12}], "agreement": {"margin": 0.1, "all methods": {"on_each_member's_sign": {"agree": 6, "disagree": 0, "too_close_to_tell": 1}, "on_each_pair's_order": {"agree": 2, "disagree": 1, "too_close_to_tell": 18}}, "HSE06 against r²SCAN": {"on_each_member's_sign": {"agree": 6, "disagree": 0, "too_close_to_tell": 1}, "on_each_pair's_order": {"agree": 5, "disagree": 0, "too_close_to_tell": 16}, "mean_difference": 0.876, "mean_absolute_difference_as_percent_of_the_mean_size": 431.7, "mean_absolute_difference_in_changes_between_members_as_percent_of_their_mean_size": null}, "DD-PBE0 against r²SCAN": {"on_each_member's_sign": {"agree": 6, "disagree": 0, "too_close_to_tell": 1}, "on_each_pair's_order": {"agree": 2, "disagree": 1, "too_close_to_tell": 18}, "mean_difference": 1.41, "mean_absolute_difference_as_percent_of_the_mean_size": 693.0, "mean_absolute_difference_in_changes_between_members_as_percent_of_their_mean_size": null}, "HISS against r²SCAN": {"on_each_member's_sign": {"agree": 6, "disagree": 0, "too_close_to_tell": 1}, "on_each_pair's_order": {"agree": 5, "disagree": 0, "too_close_to_tell": 16}, "mean_difference": 1.39, "mean_absolute_difference_as_percent_of_the_mean_size": 683.1, "mean_absolute_difference_in_changes_between_members_as_percent_of_their_mean_size": null}, "HSE06, relaxed against r²SCAN": {"on_each_member's_sign": {"agree": 6, "disagree": 0, "too_close_to_tell": 1}, "on_each_pair's_order": {"agree": 5, "disagree": 0, "too_close_to_tell": 16}, "mean_difference": 0.906, "mean_absolute_difference_as_percent_of_the_mean_size": 446.5, "mean_absolute_difference_in_changes_between_members_as_percent_of_their_mean_size": null}}}, {"quantity": "the mean over sites of the level (+2/+1) over the valence edge, in eV", "methods_and_checks": ["Plane-wave PAW DFT in our DFT code, in periodic amorphous cells of about 72 metal atoms that a learned potential quenched and r²SCAN relaxed. r²SCAN found the structures, and the hybrids are single points there. DD-PBE0 has 1/ε∞ of exact exchange, and HISS is a double range-separated hybrid. Each site is an O that was chosen for having the largest share of its cell's highest filled level in r²SCAN. \"HSE06, relaxed\" is no single point, but has each structure converged again in HSE06. At each charge DFT relaxed starting structures about the site. Where a first round of those gave a form of the wanted sort, with an even number of electrons, a learned potential proposed more. The lowest form of that sort was taken, which needn't be the lowest in the cell. Where hops were searched, it then settled, step by step, into any lower minimum that it reaches with its charge kept, either over less than 0.2 eV or, if that minimum is no hop away, by a way no higher than its lowest hop. The film wasn't annealed about it. No atom comes or goes, and charge 0 is the perfect film. At +2 two O are bonded, as a peroxide. The first starts lay within about 3.5 Å of the chosen O, and were followed wherever they relaxed to. At +1 one hole is trapped, within 4.2 Å of the chosen O, and may lie on other atoms. A single hole counts as trapped if two atoms have at least 0.45 of its spin in r²SCAN, by Hirshfeld's moments. r²SCAN tends to spread a hole, and to distort the film too little about it. It may find none where a hybrid would, and the hybrids' single points may bind one too weakly. That, or a missed form, would make the correlation energy U too low. So a hole was also relaxed in HSE06 directly, with the metals pushed back from one O near the defect, and the spin set there. It began from r²SCAN's lowest minimum, or from the form with no hole, and r²SCAN's starts may include its result. In \"HSE06, relaxed\", levels and comparisons between sites take the lower of the two forms, unless that hole went over 4.2 Å away. Where it's over 0.1 eV the lower, those comparisons leave out the other methods' values that involve this charge, as a film's means always do. They leave out those values in every method where HSE06's hole didn't stay at the defect, and r²SCAN's lies over 0.2 eV above one that spread or went elsewhere. A formation energy has the Fermi level at the same method's conduction edge and has Kumagai and Oba's correction for a charge's images. A level (q/q′) is the Fermi level at which those charges' lowest forms tie. Unless they say otherwise, levels are counted from the same method's conduction edge in the perfect cell, with its atoms at rest, so a positive one is in the band. The valence edge is that cell's highest filled level, and a level under it means that the holes would rather be in the band. Two charges' forms may lie at different places, and what is calculated from both then includes the energy of that move. A site that has no such form, as one that traps nothing, has no value. Two sites that lead to one form count once. The methods share their sites, so they can agree on a difference that is only the sites' scatter. At 30 sites of ten such defects in three compositions, r²SCAN's search was repeated with up to twice the starts and other random shakes. Of their 55 forms, 51 kept their energy within 0.05 eV. The other four differed by 0.3 to 0.5 eV (20 to 35% of r²SCAN's mean gap), two each way, so a search can miss a lower form. In cells four times as large, relaxed again in r²SCAN at the lower cutoff and with no new search, 55 formation energies moved by 0.13 eV, and 39 levels by 0.12 (root mean squares; both about 9% of that gap). Those of charged added O, of two holes and of two trapped electrons moved by up to 0.5. One lone hole spread further there. At the same structures, 16 r²SCAN levels differed in VASP by 0.04 eV, and 47 formation energies by 0.08 (root mean squares; 3 and 6% of that gap). From each method's conduction edge, 27 two-electron levels of added O, and of N, F or Cl in an O's place, lay on average 0.60 eV higher in r²SCAN than in the RPA with G₀W₀'s edge, and 0.42 higher in HSE06 (20 and 14% of G₀W₀'s gap). DD-PBE0's and HISS's differed from the RPA's by 2 and 4% of it (root mean squares). No energy or level of this defect in an amorphous film was compared with a measurement, so those and their trends with composition are unchecked. We found no sound measured energy of a peroxide of In, Ga or Zn. In crystals, the enthalpies of making Li₂O₂, SrO₂ and BaO₂ from their metals' oxides and O₂ were compared with measured ones, at 298 K and with r²SCAN's harmonic modes. HSE06's were too high by 0.29 eV for each added O (a root mean square; 49% of their size), which misses our bar of 0.2 eV, DD-PBE0's by 49%, HISS's by 41% and r²SCAN's by 27%. HSE06's changes between metals were off by 17% of the measured changes, within our bar of 50%. In crystalline β-Ga₂O₃ a spin resonance is put down to a hole that traps itself on one O, though that is disputed. r²SCAN's search found none there, which is a miss. HSE06's direct relaxation was added after that, and so doesn't count, but traps one, with its level 0.14 eV (3% of the gap) over the valence edge. HSE06's gap of amorphous InGaZnO₄ is 21% under measured ones, and DD-PBE0's and HISS's are 8 to 9% over."], "members": [{"member": "In:Ga:Zn = 1:0:0, cooled at 30 K/ps", "note": "Over 6 of 7 sites, with a standard error of about 0.09.", "HSE06, relaxed": 1.29}, {"member": "In:Ga:Zn = 3:1:0, cooled at 10 K/ps", "note": "Over 8 of 8 sites, with a standard error of about 0.08.", "HSE06, relaxed": 1.58}, {"member": "In:Ga:Zn = 2:1:0, cooled at 10 K/ps", "note": "Over 7 of 8 sites, with a standard error of about 0.05.", "HSE06, relaxed": 1.58}, {"member": "In:Ga:Zn = 1:1:0, cooled at 10 K/ps", "note": "Over 8 of 8 sites, with a standard error of about 0.12.", "HSE06, relaxed": 1.34}, {"member": "In:Ga:Zn = 1:2:0, cooled at 10 K/ps", "note": "Over 8 of 8 sites, with a standard error of about 0.07.", "HSE06, relaxed": 1.57}, {"member": "In:Ga:Zn = 1:5:0, cooled at 10 K/ps", "note": "Over 8 of 8 sites, with a standard error of about 0.08.", "HSE06, relaxed": 1.23}, {"member": "In:Ga:Zn = 0:1:0, cooled at 10 K/ps", "note": "Over 8 of 8 sites, with a standard error of about 0.10.", "HSE06, relaxed": 1.47}]}, {"quantity": "the mean over sites of the level (+1/0) over the valence edge, in eV", "methods_and_checks": ["Plane-wave PAW DFT in our DFT code, in periodic amorphous cells of about 72 metal atoms that a learned potential quenched and r²SCAN relaxed. r²SCAN found the structures, and the hybrids are single points there. DD-PBE0 has 1/ε∞ of exact exchange, and HISS is a double range-separated hybrid. Each site is an O that was chosen for having the largest share of its cell's highest filled level in r²SCAN. \"HSE06, relaxed\" is no single point, but has each structure converged again in HSE06. At each charge DFT relaxed starting structures about the site. Where a first round of those gave a form of the wanted sort, with an even number of electrons, a learned potential proposed more. The lowest form of that sort was taken, which needn't be the lowest in the cell. Where hops were searched, it then settled, step by step, into any lower minimum that it reaches with its charge kept, either over less than 0.2 eV or, if that minimum is no hop away, by a way no higher than its lowest hop. The film wasn't annealed about it. No atom comes or goes, and charge 0 is the perfect film. At +2 two O are bonded, as a peroxide. The first starts lay within about 3.5 Å of the chosen O, and were followed wherever they relaxed to. At +1 one hole is trapped, within 4.2 Å of the chosen O, and may lie on other atoms. A single hole counts as trapped if two atoms have at least 0.45 of its spin in r²SCAN, by Hirshfeld's moments. r²SCAN tends to spread a hole, and to distort the film too little about it. It may find none where a hybrid would, and the hybrids' single points may bind one too weakly. That, or a missed form, would make the correlation energy U too low. So a hole was also relaxed in HSE06 directly, with the metals pushed back from one O near the defect, and the spin set there. It began from r²SCAN's lowest minimum, or from the form with no hole, and r²SCAN's starts may include its result. In \"HSE06, relaxed\", levels and comparisons between sites take the lower of the two forms, unless that hole went over 4.2 Å away. Where it's over 0.1 eV the lower, those comparisons leave out the other methods' values that involve this charge, as a film's means always do. They leave out those values in every method where HSE06's hole didn't stay at the defect, and r²SCAN's lies over 0.2 eV above one that spread or went elsewhere. A formation energy has the Fermi level at the same method's conduction edge and has Kumagai and Oba's correction for a charge's images. A level (q/q′) is the Fermi level at which those charges' lowest forms tie. Unless they say otherwise, levels are counted from the same method's conduction edge in the perfect cell, with its atoms at rest, so a positive one is in the band. The valence edge is that cell's highest filled level, and a level under it means that the holes would rather be in the band. Two charges' forms may lie at different places, and what is calculated from both then includes the energy of that move. A site that has no such form, as one that traps nothing, has no value. Two sites that lead to one form count once. The methods share their sites, so they can agree on a difference that is only the sites' scatter. At 30 sites of ten such defects in three compositions, r²SCAN's search was repeated with up to twice the starts and other random shakes. Of their 55 forms, 51 kept their energy within 0.05 eV. The other four differed by 0.3 to 0.5 eV (20 to 35% of r²SCAN's mean gap), two each way, so a search can miss a lower form. In cells four times as large, relaxed again in r²SCAN at the lower cutoff and with no new search, 55 formation energies moved by 0.13 eV, and 39 levels by 0.12 (root mean squares; both about 9% of that gap). Those of charged added O, of two holes and of two trapped electrons moved by up to 0.5. One lone hole spread further there. At the same structures, 16 r²SCAN levels differed in VASP by 0.04 eV, and 47 formation energies by 0.08 (root mean squares; 3 and 6% of that gap). From each method's conduction edge, 27 two-electron levels of added O, and of N, F or Cl in an O's place, lay on average 0.60 eV higher in r²SCAN than in the RPA with G₀W₀'s edge, and 0.42 higher in HSE06 (20 and 14% of G₀W₀'s gap). DD-PBE0's and HISS's differed from the RPA's by 2 and 4% of it (root mean squares). No energy or level of this defect in an amorphous film was compared with a measurement, so those and their trends with composition are unchecked. We found no sound measured energy of a peroxide of In, Ga or Zn. In crystals, the enthalpies of making Li₂O₂, SrO₂ and BaO₂ from their metals' oxides and O₂ were compared with measured ones, at 298 K and with r²SCAN's harmonic modes. HSE06's were too high by 0.29 eV for each added O (a root mean square; 49% of their size), which misses our bar of 0.2 eV, DD-PBE0's by 49%, HISS's by 41% and r²SCAN's by 27%. HSE06's changes between metals were off by 17% of the measured changes, within our bar of 50%. In crystalline β-Ga₂O₃ a spin resonance is put down to a hole that traps itself on one O, though that is disputed. r²SCAN's search found none there, which is a miss. HSE06's direct relaxation was added after that, and so doesn't count, but traps one, with its level 0.14 eV (3% of the gap) over the valence edge. HSE06's gap of amorphous InGaZnO₄ is 21% under measured ones, and DD-PBE0's and HISS's are 8 to 9% over."], "members": [{"member": "In:Ga:Zn = 1:0:0, cooled at 30 K/ps", "note": "Over 7 of 7 sites, with a standard error of about 0.04.", "HSE06, relaxed": 0.78}, {"member": "In:Ga:Zn = 3:1:0, cooled at 10 K/ps", "note": "Over 8 of 8 sites, with a standard error of about 0.07.", "HSE06, relaxed": 0.69}, {"member": "In:Ga:Zn = 2:1:0, cooled at 10 K/ps", "note": "Over 8 of 8 sites, with a standard error of about 0.03.", "HSE06, relaxed": 0.82}, {"member": "In:Ga:Zn = 1:1:0, cooled at 10 K/ps", "note": "Over 8 of 8 sites, with a standard error of about 0.05.", "HSE06, relaxed": 0.82}, {"member": "In:Ga:Zn = 1:2:0, cooled at 10 K/ps", "note": "Over 8 of 8 sites, with a standard error of about 0.06.", "HSE06, relaxed": 0.78}, {"member": "In:Ga:Zn = 1:5:0, cooled at 10 K/ps", "note": "Over 8 of 8 sites, with a standard error of about 0.03.", "HSE06, relaxed": 0.78}, {"member": "In:Ga:Zn = 0:1:0, cooled at 10 K/ps", "note": "Over 8 of 8 sites, with a standard error of about 0.06.", "HSE06, relaxed": 0.78}]}, {"quantity": "the mean over sites of the correlation energy U, which is the second electron's level less the first's, in eV", "methods_and_checks": ["Plane-wave PAW DFT in our DFT code, in periodic amorphous cells of about 72 metal atoms that a learned potential quenched and r²SCAN relaxed. r²SCAN found the structures, and the hybrids are single points there. DD-PBE0 has 1/ε∞ of exact exchange, and HISS is a double range-separated hybrid. Each site is an O that was chosen for having the largest share of its cell's highest filled level in r²SCAN. \"HSE06, relaxed\" is no single point, but has each structure converged again in HSE06. At each charge DFT relaxed starting structures about the site. Where a first round of those gave a form of the wanted sort, with an even number of electrons, a learned potential proposed more. The lowest form of that sort was taken, which needn't be the lowest in the cell. Where hops were searched, it then settled, step by step, into any lower minimum that it reaches with its charge kept, either over less than 0.2 eV or, if that minimum is no hop away, by a way no higher than its lowest hop. The film wasn't annealed about it. No atom comes or goes, and charge 0 is the perfect film. At +2 two O are bonded, as a peroxide. The first starts lay within about 3.5 Å of the chosen O, and were followed wherever they relaxed to. At +1 one hole is trapped, within 4.2 Å of the chosen O, and may lie on other atoms. A single hole counts as trapped if two atoms have at least 0.45 of its spin in r²SCAN, by Hirshfeld's moments. r²SCAN tends to spread a hole, and to distort the film too little about it. It may find none where a hybrid would, and the hybrids' single points may bind one too weakly. That, or a missed form, would make the correlation energy U too low. So a hole was also relaxed in HSE06 directly, with the metals pushed back from one O near the defect, and the spin set there. It began from r²SCAN's lowest minimum, or from the form with no hole, and r²SCAN's starts may include its result. In \"HSE06, relaxed\", levels and comparisons between sites take the lower of the two forms, unless that hole went over 4.2 Å away. Where it's over 0.1 eV the lower, those comparisons leave out the other methods' values that involve this charge, as a film's means always do. They leave out those values in every method where HSE06's hole didn't stay at the defect, and r²SCAN's lies over 0.2 eV above one that spread or went elsewhere. A formation energy has the Fermi level at the same method's conduction edge and has Kumagai and Oba's correction for a charge's images. A level (q/q′) is the Fermi level at which those charges' lowest forms tie. Unless they say otherwise, levels are counted from the same method's conduction edge in the perfect cell, with its atoms at rest, so a positive one is in the band. The valence edge is that cell's highest filled level, and a level under it means that the holes would rather be in the band. Two charges' forms may lie at different places, and what is calculated from both then includes the energy of that move. A site that has no such form, as one that traps nothing, has no value. Two sites that lead to one form count once. The methods share their sites, so they can agree on a difference that is only the sites' scatter. At 30 sites of ten such defects in three compositions, r²SCAN's search was repeated with up to twice the starts and other random shakes. Of their 55 forms, 51 kept their energy within 0.05 eV. The other four differed by 0.3 to 0.5 eV (20 to 35% of r²SCAN's mean gap), two each way, so a search can miss a lower form. In cells four times as large, relaxed again in r²SCAN at the lower cutoff and with no new search, 55 formation energies moved by 0.13 eV, and 39 levels by 0.12 (root mean squares; both about 9% of that gap). Those of charged added O, of two holes and of two trapped electrons moved by up to 0.5. One lone hole spread further there. At the same structures, 16 r²SCAN levels differed in VASP by 0.04 eV, and 47 formation energies by 0.08 (root mean squares; 3 and 6% of that gap). From each method's conduction edge, 27 two-electron levels of added O, and of N, F or Cl in an O's place, lay on average 0.60 eV higher in r²SCAN than in the RPA with G₀W₀'s edge, and 0.42 higher in HSE06 (20 and 14% of G₀W₀'s gap). DD-PBE0's and HISS's differed from the RPA's by 2 and 4% of it (root mean squares). No energy or level of this defect in an amorphous film was compared with a measurement, so those and their trends with composition are unchecked. We found no sound measured energy of a peroxide of In, Ga or Zn. In crystals, the enthalpies of making Li₂O₂, SrO₂ and BaO₂ from their metals' oxides and O₂ were compared with measured ones, at 298 K and with r²SCAN's harmonic modes. HSE06's were too high by 0.29 eV for each added O (a root mean square; 49% of their size), which misses our bar of 0.2 eV, DD-PBE0's by 49%, HISS's by 41% and r²SCAN's by 27%. HSE06's changes between metals were off by 17% of the measured changes, within our bar of 50%. In crystalline β-Ga₂O₃ a spin resonance is put down to a hole that traps itself on one O, though that is disputed. r²SCAN's search found none there, which is a miss. HSE06's direct relaxation was added after that, and so doesn't count, but traps one, with its level 0.14 eV (3% of the gap) over the valence edge. HSE06's gap of amorphous InGaZnO₄ is 21% under measured ones, and DD-PBE0's and HISS's are 8 to 9% over."], "members": [{"member": "In:Ga:Zn = 1:0:0, cooled at 30 K/ps", "note": "Over 6 of 7 sites, with a standard error of about 0.12.", "HSE06, relaxed": -0.5}, {"member": "In:Ga:Zn = 3:1:0, cooled at 10 K/ps", "note": "Over 8 of 8 sites, with a standard error of about 0.13.", "HSE06, relaxed": -0.89}, {"member": "In:Ga:Zn = 2:1:0, cooled at 10 K/ps", "note": "Over 7 of 8 sites, with a standard error of about 0.07.", "HSE06, relaxed": -0.76}, {"member": "In:Ga:Zn = 1:1:0, cooled at 10 K/ps", "note": "Over 8 of 8 sites, with a standard error of about 0.12.", "HSE06, relaxed": -0.52}, {"member": "In:Ga:Zn = 1:2:0, cooled at 10 K/ps", "note": "Over 8 of 8 sites, with a standard error of about 0.08.", "HSE06, relaxed": -0.79}, {"member": "In:Ga:Zn = 1:5:0, cooled at 10 K/ps", "note": "Over 8 of 8 sites, with a standard error of about 0.08.", "HSE06, relaxed": -0.45}, {"member": "In:Ga:Zn = 0:1:0, cooled at 10 K/ps", "note": "Over 8 of 8 sites, with a standard error of about 0.14.", "HSE06, relaxed": -0.69}]}, {"quantity": "the mean over sites of the formation energy at charge +2, in eV", "methods_and_checks": ["Plane-wave PAW DFT in our DFT code, in periodic amorphous cells of about 72 metal atoms that a learned potential quenched and r²SCAN relaxed. r²SCAN found the structures, and the hybrids are single points there. DD-PBE0 has 1/ε∞ of exact exchange, and HISS is a double range-separated hybrid. Each site is an O that was chosen for having the largest share of its cell's highest filled level in r²SCAN. \"HSE06, relaxed\" is no single point, but has each structure converged again in HSE06. At each charge DFT relaxed starting structures about the site. Where a first round of those gave a form of the wanted sort, with an even number of electrons, a learned potential proposed more. The lowest form of that sort was taken, which needn't be the lowest in the cell. Where hops were searched, it then settled, step by step, into any lower minimum that it reaches with its charge kept, either over less than 0.2 eV or, if that minimum is no hop away, by a way no higher than its lowest hop. The film wasn't annealed about it. No atom comes or goes, and charge 0 is the perfect film. At +2 two O are bonded, as a peroxide. The first starts lay within about 3.5 Å of the chosen O, and were followed wherever they relaxed to. At +1 one hole is trapped, within 4.2 Å of the chosen O, and may lie on other atoms. A single hole counts as trapped if two atoms have at least 0.45 of its spin in r²SCAN, by Hirshfeld's moments. r²SCAN tends to spread a hole, and to distort the film too little about it. It may find none where a hybrid would, and the hybrids' single points may bind one too weakly. That, or a missed form, would make the correlation energy U too low. So a hole was also relaxed in HSE06 directly, with the metals pushed back from one O near the defect, and the spin set there. It began from r²SCAN's lowest minimum, or from the form with no hole, and r²SCAN's starts may include its result. In \"HSE06, relaxed\", levels and comparisons between sites take the lower of the two forms, unless that hole went over 4.2 Å away. Where it's over 0.1 eV the lower, those comparisons leave out the other methods' values that involve this charge, as a film's means always do. They leave out those values in every method where HSE06's hole didn't stay at the defect, and r²SCAN's lies over 0.2 eV above one that spread or went elsewhere. A formation energy has the Fermi level at the same method's conduction edge and has Kumagai and Oba's correction for a charge's images. A level (q/q′) is the Fermi level at which those charges' lowest forms tie. Unless they say otherwise, levels are counted from the same method's conduction edge in the perfect cell, with its atoms at rest, so a positive one is in the band. The valence edge is that cell's highest filled level, and a level under it means that the holes would rather be in the band. Two charges' forms may lie at different places, and what is calculated from both then includes the energy of that move. A site that has no such form, as one that traps nothing, has no value. Two sites that lead to one form count once. The methods share their sites, so they can agree on a difference that is only the sites' scatter. At 30 sites of ten such defects in three compositions, r²SCAN's search was repeated with up to twice the starts and other random shakes. Of their 55 forms, 51 kept their energy within 0.05 eV. The other four differed by 0.3 to 0.5 eV (20 to 35% of r²SCAN's mean gap), two each way, so a search can miss a lower form. In cells four times as large, relaxed again in r²SCAN at the lower cutoff and with no new search, 55 formation energies moved by 0.13 eV, and 39 levels by 0.12 (root mean squares; both about 9% of that gap). Those of charged added O, of two holes and of two trapped electrons moved by up to 0.5. One lone hole spread further there. At the same structures, 16 r²SCAN levels differed in VASP by 0.04 eV, and 47 formation energies by 0.08 (root mean squares; 3 and 6% of that gap). From each method's conduction edge, 27 two-electron levels of added O, and of N, F or Cl in an O's place, lay on average 0.60 eV higher in r²SCAN than in the RPA with G₀W₀'s edge, and 0.42 higher in HSE06 (20 and 14% of G₀W₀'s gap). DD-PBE0's and HISS's differed from the RPA's by 2 and 4% of it (root mean squares). No energy or level of this defect in an amorphous film was compared with a measurement, so those and their trends with composition are unchecked. We found no sound measured energy of a peroxide of In, Ga or Zn. In crystals, the enthalpies of making Li₂O₂, SrO₂ and BaO₂ from their metals' oxides and O₂ were compared with measured ones, at 298 K and with r²SCAN's harmonic modes. HSE06's were too high by 0.29 eV for each added O (a root mean square; 49% of their size), which misses our bar of 0.2 eV, DD-PBE0's by 49%, HISS's by 41% and r²SCAN's by 27%. HSE06's changes between metals were off by 17% of the measured changes, within our bar of 50%. In crystalline β-Ga₂O₃ a spin resonance is put down to a hole that traps itself on one O, though that is disputed. r²SCAN's search found none there, which is a miss. HSE06's direct relaxation was added after that, and so doesn't count, but traps one, with its level 0.14 eV (3% of the gap) over the valence edge. HSE06's gap of amorphous InGaZnO₄ is 21% under measured ones, and DD-PBE0's and HISS's are 8 to 9% over."], "members": [{"member": "In:Ga:Zn = 1:0:0, cooled at 30 K/ps", "note": "Over 6 of 7 sites, with a standard error of about 0.06.", "r²SCAN": 1.76, "HSE06": 2.05, "DD-PBE0": 2.6, "HISS": 3.06, "HSE06, relaxed": 2.08}, {"member": "In:Ga:Zn = 3:1:0, cooled at 10 K/ps", "note": "Over 8 of 8 sites, with a standard error of about 0.09.", "r²SCAN": 2.13, "HSE06": 2.32, "DD-PBE0": 2.97, "HISS": 3.19, "HSE06, relaxed": 2.38}, {"member": "In:Ga:Zn = 2:1:0, cooled at 10 K/ps", "note": "Over 7 of 8 sites, with a standard error of about 0.09.", "r²SCAN": 2.33, "HSE06": 2.57, "DD-PBE0": 3.25, "HISS": 3.46, "HSE06, relaxed": 2.61}, {"member": "In:Ga:Zn = 1:1:0, cooled at 10 K/ps", "note": "Over 8 of 8 sites, with a standard error of about 0.19.", "r²SCAN": 2.83, "HSE06": 3.19, "DD-PBE0": 4.02, "HISS": 4.17, "HSE06, relaxed": 3.25}, {"member": "In:Ga:Zn = 1:2:0, cooled at 10 K/ps", "note": "Over 8 of 8 sites, with a standard error of about 0.14.", "r²SCAN": 3.17, "HSE06": 3.54, "DD-PBE0": 4.44, "HISS": 4.46, "HSE06, relaxed": 3.58}, {"member": "In:Ga:Zn = 1:5:0, cooled at 10 K/ps", "note": "Over 8 of 8 sites, with a standard error of about 0.11.", "r²SCAN": 3.78, "HSE06": 4.23, "DD-PBE0": 5.27, "HISS": 5.21, "HSE06, relaxed": 4.28}, {"member": "In:Ga:Zn = 0:1:0, cooled at 10 K/ps", "note": "Over 8 of 8 sites, with a standard error of about 0.15.", "r²SCAN": 4.38, "HSE06": 4.85, "DD-PBE0": 5.95, "HISS": 5.78, "HSE06, relaxed": 4.89}], "agreement": {"margin": 0.27, "all methods": {"on_each_member's_sign": {"agree": 7, "disagree": 0}, "on_each_pair's_order": {"agree": 19, "disagree": 0, "too_close_to_tell": 2}}, "HSE06 against r²SCAN": {"on_each_member's_sign": {"agree": 7, "disagree": 0}, "on_each_pair's_order": {"agree": 19, "disagree": 0, "too_close_to_tell": 2}, "mean_difference": 0.339, "mean_absolute_difference_as_percent_of_the_mean_size": 11.6, "mean_absolute_difference_in_changes_between_members_as_percent_of_their_mean_size": 11.2}, "DD-PBE0 against r²SCAN": {"on_each_member's_sign": {"agree": 7, "disagree": 0}, "on_each_pair's_order": {"agree": 20, "disagree": 0, "too_close_to_tell": 1}, "mean_difference": 1.16, "mean_absolute_difference_as_percent_of_the_mean_size": 39.8, "mean_absolute_difference_in_changes_between_members_as_percent_of_their_mean_size": 32.0}, "HISS against r²SCAN": {"on_each_member's_sign": {"agree": 7, "disagree": 0}, "on_each_pair's_order": {"agree": 19, "disagree": 0, "too_close_to_tell": 2}, "mean_difference": 1.28, "mean_absolute_difference_as_percent_of_the_mean_size": 43.9, "mean_absolute_difference_in_changes_between_members_as_percent_of_their_mean_size": 14.2}, "HSE06, relaxed against r²SCAN": {"on_each_member's_sign": {"agree": 7, "disagree": 0}, "on_each_pair's_order": {"agree": 20, "disagree": 0, "too_close_to_tell": 1}, "mean_difference": 0.384, "mean_absolute_difference_as_percent_of_the_mean_size": 13.2, "mean_absolute_difference_in_changes_between_members_as_percent_of_their_mean_size": 11.0}}}, {"quantity": "the mean over sites of the formation energy at charge +1, in eV", "methods_and_checks": ["Plane-wave PAW DFT in our DFT code, in periodic amorphous cells of about 72 metal atoms that a learned potential quenched and r²SCAN relaxed. r²SCAN found the structures, and the hybrids are single points there. DD-PBE0 has 1/ε∞ of exact exchange, and HISS is a double range-separated hybrid. Each site is an O that was chosen for having the largest share of its cell's highest filled level in r²SCAN. \"HSE06, relaxed\" is no single point, but has each structure converged again in HSE06. At each charge DFT relaxed starting structures about the site. Where a first round of those gave a form of the wanted sort, with an even number of electrons, a learned potential proposed more. The lowest form of that sort was taken, which needn't be the lowest in the cell. Where hops were searched, it then settled, step by step, into any lower minimum that it reaches with its charge kept, either over less than 0.2 eV or, if that minimum is no hop away, by a way no higher than its lowest hop. The film wasn't annealed about it. No atom comes or goes, and charge 0 is the perfect film. At +2 two O are bonded, as a peroxide. The first starts lay within about 3.5 Å of the chosen O, and were followed wherever they relaxed to. At +1 one hole is trapped, within 4.2 Å of the chosen O, and may lie on other atoms. A single hole counts as trapped if two atoms have at least 0.45 of its spin in r²SCAN, by Hirshfeld's moments. r²SCAN tends to spread a hole, and to distort the film too little about it. It may find none where a hybrid would, and the hybrids' single points may bind one too weakly. That, or a missed form, would make the correlation energy U too low. So a hole was also relaxed in HSE06 directly, with the metals pushed back from one O near the defect, and the spin set there. It began from r²SCAN's lowest minimum, or from the form with no hole, and r²SCAN's starts may include its result. In \"HSE06, relaxed\", levels and comparisons between sites take the lower of the two forms, unless that hole went over 4.2 Å away. Where it's over 0.1 eV the lower, those comparisons leave out the other methods' values that involve this charge, as a film's means always do. They leave out those values in every method where HSE06's hole didn't stay at the defect, and r²SCAN's lies over 0.2 eV above one that spread or went elsewhere. A formation energy has the Fermi level at the same method's conduction edge and has Kumagai and Oba's correction for a charge's images. A level (q/q′) is the Fermi level at which those charges' lowest forms tie. Unless they say otherwise, levels are counted from the same method's conduction edge in the perfect cell, with its atoms at rest, so a positive one is in the band. The valence edge is that cell's highest filled level, and a level under it means that the holes would rather be in the band. Two charges' forms may lie at different places, and what is calculated from both then includes the energy of that move. A site that has no such form, as one that traps nothing, has no value. Two sites that lead to one form count once. The methods share their sites, so they can agree on a difference that is only the sites' scatter. At 30 sites of ten such defects in three compositions, r²SCAN's search was repeated with up to twice the starts and other random shakes. Of their 55 forms, 51 kept their energy within 0.05 eV. The other four differed by 0.3 to 0.5 eV (20 to 35% of r²SCAN's mean gap), two each way, so a search can miss a lower form. In cells four times as large, relaxed again in r²SCAN at the lower cutoff and with no new search, 55 formation energies moved by 0.13 eV, and 39 levels by 0.12 (root mean squares; both about 9% of that gap). Those of charged added O, of two holes and of two trapped electrons moved by up to 0.5. One lone hole spread further there. At the same structures, 16 r²SCAN levels differed in VASP by 0.04 eV, and 47 formation energies by 0.08 (root mean squares; 3 and 6% of that gap). From each method's conduction edge, 27 two-electron levels of added O, and of N, F or Cl in an O's place, lay on average 0.60 eV higher in r²SCAN than in the RPA with G₀W₀'s edge, and 0.42 higher in HSE06 (20 and 14% of G₀W₀'s gap). DD-PBE0's and HISS's differed from the RPA's by 2 and 4% of it (root mean squares). No energy or level of this defect in an amorphous film was compared with a measurement, so those and their trends with composition are unchecked. We found no sound measured energy of a peroxide of In, Ga or Zn. In crystals, the enthalpies of making Li₂O₂, SrO₂ and BaO₂ from their metals' oxides and O₂ were compared with measured ones, at 298 K and with r²SCAN's harmonic modes. HSE06's were too high by 0.29 eV for each added O (a root mean square; 49% of their size), which misses our bar of 0.2 eV, DD-PBE0's by 49%, HISS's by 41% and r²SCAN's by 27%. HSE06's changes between metals were off by 17% of the measured changes, within our bar of 50%. In crystalline β-Ga₂O₃ a spin resonance is put down to a hole that traps itself on one O, though that is disputed. r²SCAN's search found none there, which is a miss. HSE06's direct relaxation was added after that, and so doesn't count, but traps one, with its level 0.14 eV (3% of the gap) over the valence edge. HSE06's gap of amorphous InGaZnO₄ is 21% under measured ones, and DD-PBE0's and HISS's are 8 to 9% over."], "members": [{"member": "In:Ga:Zn = 1:0:0, cooled at 30 K/ps", "note": "Over 7 of 7 sites, with a standard error of about 0.05.", "HSE06, relaxed": 1.29}, {"member": "In:Ga:Zn = 3:1:0, cooled at 10 K/ps", "note": "Over 8 of 8 sites, with a standard error of about 0.06.", "HSE06, relaxed": 1.64}, {"member": "In:Ga:Zn = 2:1:0, cooled at 10 K/ps", "note": "Over 8 of 8 sites, with a standard error of about 0.05.", "HSE06, relaxed": 1.69}, {"member": "In:Ga:Zn = 1:1:0, cooled at 10 K/ps", "note": "Over 8 of 8 sites, with a standard error of about 0.07.", "HSE06, relaxed": 1.89}, {"member": "In:Ga:Zn = 1:2:0, cooled at 10 K/ps", "note": "Over 8 of 8 sites, with a standard error of about 0.08.", "HSE06, relaxed": 2.19}, {"member": "In:Ga:Zn = 1:5:0, cooled at 10 K/ps", "note": "Over 8 of 8 sites, with a standard error of about 0.04.", "HSE06, relaxed": 2.36}, {"member": "In:Ga:Zn = 0:1:0, cooled at 10 K/ps", "note": "Over 8 of 8 sites, with a standard error of about 0.08.", "HSE06, relaxed": 2.79}]}]}